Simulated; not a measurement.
{"formula": "Ag6Mo10O33", "space_group": "P-1", "property": "relaxed structure and ground state", "method": {"name": "PBE0", "program": "dft", "in_general": "The crystal is relaxed with density functional theory in a plane-wave PAW code, using PBE0, a hybrid functional with a quarter of exact exchange, with spin. DFT starts from a learned potential's guess (PET-MAD or PET-OMat) where that lies near the starting structure, and from the starting structure too where the guess goes far. A few collinear magnetic orders are tried wherever a moment survives, and the relaxation keeps the starting symmetry unless such an order lowers it. All this is at 0 K, for perfectly ordered crystals, without zero-point energy, spin–orbit coupling, a Hubbard U or long-range dispersion forces. Here r²SCAN relaxes each crystal first and searches its magnetic orders. PBE0 then relaxes it again on a coarser k-mesh, and its energy is corrected to the usual mesh by the change that r²SCAN shows between the two. In HSE06, where we tested it, that leaves an error of about 2 meV per atom in an insulator, and up to 20 in a metal. Where both functionals give a crystal no moments and a gap of over 0.15 eV, and r²SCAN shows that the coarser mesh displaces its structure, that is corrected in the same way."}, "values": {"volume_Å3_per_atom": 14.39, "density_g_per_cm3": 5.03, "formation_energy_eV_per_atom": -1.581, "band_gap_eV": 4.3, "least_direct_gap_eV": 4.34, "magnetic_order": "none"}, "structure": {"cell": {"a": 7.508, "b": 9, "c": 11.542, "alpha": 75.23, "beta": 76.08, "gamma": 71.74}, "sites": [["Ag", "2i", 0.2048, 0.4148, 0.1689], ["Ag", "2i", 0.349, 0.0012, 0.2489], ["Ag", "2i", 0.5085, 0.4084, 0.716], ["Mo", "2i", 0.0711, 0.782, 0.5313], ["Mo", "2i", 0.1538, 0.1914, 0.9463], ["Mo", "2i", 0.1819, -0.0015, 0.6828], ["Mo", "2i", 0.2861, 0.8117, 0.9995], ["Mo", "2i", 0.4299, 0.2155, 0.4671], ["O", "1a", 0, 0, 0], ["O", "2i", 0.0333, -0.0013, 0.379], ["O", "2i", 0.0261, 0.658, 0.6661], ["O", "2i", 0.1069, 0.1586, 0.7523], ["O", "2i", 0.1061, 0.6884, 0.0491], ["O", "2i", 0.1863, 0.1889, 0.0884], ["O", "2i", 0.1891, 0.6616, 0.4313], ["O", "2i", 0.1906, 0.1655, 0.4987], ["O", "2i", 0.2057, 0.841, 0.8023], ["O", "2i", 0.2574, 0.3327, 0.855], ["O", "2i", 0.2919, 0.8342, 0.5504], ["O", "2i", 0.3224, 0.8132, 0.14], ["O", "2i", 0.3476, 0.0044, 0.9128], ["O", "2i", 0.3943, 0.3274, 0.572], ["O", "2i", 0.4002, 0.3508, 0.3341], ["O", "2i", 0.4488, -0.0061, 0.62], ["O", "2i", 0.4827, 0.6776, 0.9441]], "relaxed_in": "PBE0", "starting_structure": "a calculated one from the Materials Project", "before_relaxation": {"space_group": "P-1", "cell": {"a": 7.667, "b": 8.442, "c": 11.47, "alpha": 82.43, "beta": 77.37, "gamma": 73.87}, "sites": [["Ag", "2i", 0.1618, 0.478, 0.2111], ["Ag", "2i", 0.3465, 0.0054, 0.2482], ["Ag", "2i", 0.4448, 0.4763, 0.7622], ["Mo", "2i", 0.0717, 0.7691, 0.51], ["Mo", "2i", 0.144, 0.1979, 0.9696], ["Mo", "2i", 0.1835, 0.0003, 0.6818], ["Mo", "2i", 0.2967, 0.7968, 0.9849], ["Mo", "2i", 0.4312, 0.2256, 0.4888], ["O", "1a", 0, 0, 0], ["O", "2i", 0.0312, 0.0079, 0.3786], ["O", "2i", 0.0375, 0.6272, 0.6323], ["O", "2i", 0.0976, 0.1676, 0.7729], ["O", "2i", 0.1128, 0.6703, 0.0242], ["O", "2i", 0.1725, 0.203, 0.1175], ["O", "2i", 0.1845, 0.6534, 0.3881], ["O", "2i", 0.1849, 0.1757, 0.5182], ["O", "2i", 0.2192, 0.8287, 0.7875], ["O", "2i", 0.2456, 0.3508, 0.8883], ["O", "2i", 0.2958, 0.826, 0.5342], ["O", "2i", 0.337, 0.7961, 0.1305], ["O", "2i", 0.3489, 0.0055, 0.9206], ["O", "2i", 0.39, 0.3751, 0.5887], ["O", "2i", 0.4022, 0.3348, 0.3491], ["O", "2i", 0.4461, 0.0126, 0.6207], ["O", "2i", 0.4904, 0.6521, 0.9153]]}}, "notes_on_the_results": {"notes": ["Relaxed Ag₆Mo₁₀O₃₃: space group P-1, 49 atoms in the primitive cell, 14.39 Å³ per atom, 5.03 g/cm³", "Neighbours: Ag1 and Ag2 have 5 O at 2.36 to 2.57 Å. Ag3 has 5 O at 2.32 to 2.50 Å. Mo1 has 6 O (2 at 1.68 to 1.70, 2 at 1.93 to 1.97 and 2 at 2.26 to 2.29 Å, the nearest two 105° apart) [MoO₆ octahedron, uneven bonds, angles 72 to 105°]. Mo2, Mo3 and Mo4 have 6 O (4 at 1.69 to 1.95 and 2 at 2.23 to 2.45 Å) [MoO₆ octahedron, uneven bonds, angles 73 to 106°]. Mo5 has 6 O at 1.69 to 2.29 Å [MoO₆ octahedron, uneven bonds, angles 73 to 105°]. O1 has 4 Mo (2 at 2.25 and 2 at 2.28 Å). O2 and O16 have 3 Mo (1 at 1.91 to 1.95 and 2 at 2.20 to 2.29 Å) and 1 Ag at 2.40 to 2.49 Å. O3, O7, O10, O14 and O17 have 1 Mo at 1.68 to 1.70 Å and 1 Ag at 2.32 to 2.50 Å (Mo–O–Ag 143 to 157°). O4 and O9 have 2 Mo (1 at 1.70 and 1 at 2.42 to 2.45 Å) (131 to 132° apart). O5 and O13 have 2 Mo at 1.90 to 1.91 Å (114 to 115° apart) and 1 Ag at 2.48 to 2.57 Å. O6, O12 and O15 have 1 Mo at 1.71 Å and 2 Ag at 2.37 to 2.53 Å. O8 and O11 have 3 Mo (2 at 1.92 to 1.97 and 1 at 2.23 to 2.27 Å, the nearest two 149 to 150° apart). The shortest Mo–Mo distance is 3.18 Å, Ag–Ag 3.45 Å and Ag–Mo 3.61 Å.", "DFT ends in this structure both from the starting structure and from a learned potential's guess.", "Formation energy: −1.581 eV per atom, from fcc Ag (space group Fm-3m), bcc Mo (space group Im-3m) and O₂ molecules.", "Magnetism: no moments.", "r²SCAN had relaxed the crystal to 13.31 Å³ per atom.", "Band gap (PBE0): 4.30 eV, indirect, from Γ to the zone-boundary point k = (0.5, 0, 0). The least direct gap is 4.34 eV, at the zone-boundary point k = (0.5, 0, 0). On this structure r²SCAN's gap is 2.39 eV, and its least direct gap is 2.40 eV. Here k is in the reciprocal axes of the conventional cell."]}, "run_times": {"this_calculation": ["The learned potential PET-MAD, first guess at the structure, which DFT may not use (49 atoms): 22 s on 4 vCPUs (AMD EPYC).", "r²SCAN single point, 5 runs (49 atoms): from 8 s (12 k-points) to 34 s (60 k-points) on 16 vCPUs, summing to 1.9 min.", "r²SCAN relaxation, 2 runs (49 atoms, 8 steps): 23 s (12 k-points) and 37 s (18 k-points) on 16 vCPUs.", "PBE0 relaxation, 2 runs (49 atoms, 12 k-points): 57 s (2 steps) and 7.1 min (15 steps) on 32 vCPUs (AMD EPYC).", "r²SCAN single point with band energies, 2 runs (49 atoms, 18 k-points): 50 s (bands at 61 k-points) and 2.6 min (bands at 95 k-points) on 16 vCPUs.", "PBE0 single point with band energies (49 atoms, 18 k-points, bands at 3 k-points): 76 s on 32 vCPUs (AMD EPYC).", "Together these used 6.7 vCPU-hours."]}}